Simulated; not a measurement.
{"formula": "La5InTe8", "space_group": "I-4", "property": "relaxed structure and formation energy", "method": {"name": "r²SCAN+rVV10", "program": "dft", "known_error": "On compounds with a large volume per atom in our tests, it missed measured formation enthalpies by 0.06 eV per atom and volumes by 1.7% on average. Its competing phases and elements may have used one too. Put on one zero, their energies agreed within 0.13 meV per atom in nine of ten, but about one magnetic run in fifty ended in another state."}, "notes": ["A learned potential took the relaxation's first steps, and DFT finished it. No distortion of lower symmetry was looked for, except any that an order of spins or orbitals brings, so the crystal may be unstable against one.", "The values with spin–orbit coupling rest on a further run, with no atom moved. All the others leave it out.", "The hull is built from a list of measured and predicted phases of these elements, in the same method. Most of those were relaxed by a learned potential and then loosely by DFT, which in a few left the potential's cell as it was.", "A label such as La1 counts that element's sites, in the structure's order.", "The formation energy is relative to double hcp La, fcc In and trigonal Te.", "Our list of phases has no other structure of this formula, so none was compared.", "Without spin–orbit coupling, a narrow gap in r²SCAN+rVV10 of a compound of Sb, Te, Hg or Tl can be too wide as well as too narrow."], "values": {"formation_energy_eV_per_atom": -1.706, "energy_above_hull_meV_per_atom": 20, "cohesive_energy_eV_per_atom": 4.84, "band_gap_eV": 0.88, "gap_is_direct": false, "least_direct_gap_eV": 1.22, "density_g_per_cm3": 6.65, "volume_Å3_per_atom": 32.65, "magnetic_order": "none", "formation_energy_with_spin_orbit_eV_per_atom": -1.699, "band_gap_with_spin_orbit_eV": 0.86, "least_direct_gap_with_spin_orbit_eV": 1.19, "dimensions_of_bonding": 3, "is_polar": false, "nearest_neighbours_Å": {"La–Te": 3.23, "In–Te": 3.33}, "neighbours": {"La1": "8 Te (4 at 3.26 and 4 at 3.41 Å)", "La2": "8 Te at 3.23 to 3.50 Å", "In": "8 Te (4 at 3.33 and 4 at 3.52 Å)", "Te1": "5 La at 3.23 to 3.50 Å and 1 In at 3.52 Å", "Te2": "5 La at 3.26 to 3.44 Å and 1 In at 3.33 Å"}, "lowest_mixture_of_other_formulas": [{"formula": "La2Te3", "space_group": "Pnma", "share_of_atoms": 0.714, "formation_energy_eV_per_atom": -1.885, "structure_is_by_analogy": true}, {"formula": "LaInTe2", "space_group": "Amm2", "share_of_atoms": 0.286, "formation_energy_eV_per_atom": -1.328, "structure_is_from": "Alexandria"}], "energy_above_that_mixture_meV_per_atom": 20}, "structure": {"cell": {"a": 9.718, "c": 9.682}, "sites": [["La", "2a", 0, 0, 0], ["La", "8g", 0.1297, 0.2473, 0.6214], ["In", "2c", 0, 0.5, 0.25], ["Te", "8g", 0.0753, 0.3223, 0.9421], ["Te", "8g", 0.0769, 0.1697, 0.2981]], "relaxed_in": "r²SCAN+rVV10", "before_relaxation": {"source": "a guess, made by putting other elements into another crystal's structure, and relaxing or resizing it with learned potentials", "space_group": "I-4", "cell": {"a": 9.78, "c": 9.747}, "sites": [["La", "2a", 0, 0, 0], ["La", "8g", 0.1304, 0.2485, 0.6201], ["In", "2c", 0, 0.5, 0.25], ["Te", "8g", 0.0742, 0.3204, 0.9394], ["Te", "8g", 0.0748, 0.1728, 0.2996]]}}, "notes_on_the_results": {"notes": ["Through its 8 Te, La1 shares faces with 8 La, edges with 4 In, and corners with 8 La. Through its 8 Te, La2 shares faces with 6 La and 2 In, edges with 4 La, and corners with 6 La and 2 In. Through its 8 Te, In shares faces with 8 La, edges with 4 La, and corners with 8 La.", "The relaxed crystal is itself among the listed phases, one built by analogy with a form of TlLa₅Te₈.", "No moments survive from a start with parallel spins.", "The band gap is indirect, from the zone-boundary point k = (0.5, 0.5, 0) to Γ. The least direct gap lies at a point near k = (0.45, 0.43, 0). Here k is in the reciprocal axes of the conventional cell."]}, "run_times": {"relaxation_and_ground_state": ["The learned potential PET-MAD, first guess at the structure, which DFT may not use (14 atoms): 10 s on 4 vCPUs (Intel Xeon).", "r²SCAN+rVV10 single point, 2 runs (14 atoms, 3×3×3 k-mesh): 19 s and 25 s (spin-polarised) on 4 vCPUs (AMD EPYC).", "r²SCAN+rVV10 relaxation, 2 runs (14 atoms): 13 s (3×3×3 k-mesh, 5 steps) and 18 s (96 k-points, 2 steps) on 16 vCPUs (AMD EPYC).", "r²SCAN+rVV10 single point with band energies, 3 runs (14 atoms, 4×4×4 k-mesh): from 16 s (bands at 8 k-points) to 26 s (bands at 42 k-points) on 16 vCPUs (AMD EPYC), summing to 58 s.", "r²SCAN+rVV10+SOC single point with band energies (14 atoms, 3×3×3 k-mesh, bands at 10 k-points): 32 s on 16 vCPUs (AMD EPYC).", "Together these used 36 vCPU-minutes."]}}